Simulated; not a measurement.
{"fragment": "CHOH", "formula": "CH2O", "face": "NiAl(100)", "about": "Part of a network of reactions for the thermal atomic layer deposition of NiAl on itself. The slab was cut from the crystal at rev-vdW-DF2's lattice (a = 2.881 Å), and is 8.6 Å thick, with its lowest 57% of atoms held and Al outermost. In rev-vdW-DF2 its surface energy is 26% above that of the lowest face that was tried, (110), at chemical potentials midway between those of the film's equilibria with its two neighbouring solids. In rev-vdW-DF2's tests of this slab with Cl, CO and an adatom, a finer k-mesh than the energies' moved an energy of adsorption by up to 0.02 eV (1.4%), a wider cell (where the site was the same) by 0.007 eV (0.4%), and more held layers by 0.03 eV (1.9%), where the percentages are of those energies' mean size.", "method": "Plane-wave PAW DFT. rev-vdW-DF2 made the structures and vibrations, from starts that learned potentials proposed, and r²SCAN+rVV10, optB88-vdW and RPBE are single points on those structures. optB88-vdW is close kin to rev-vdW-DF2, so their agreement shows little, and RPBE has no dispersion, so it binds large fragments too weakly. A star marks what is adsorbed. Each fragment is alone in its cell on a clean face, where a film that grows is crowded and rough. Energies are electronic, with no zero-point energy unless they say so. The slab is Al48Ni36, with its lowest 48 atoms held, in a cell of 1.00 nm² by 25 Å, with a dipole correction. Its k-mesh is 2×2 shifted for structures and 3×3 shifted for energies, which are extrapolated from a Gaussian smearing of 0.2 eV. Each energy had a search for lower electronic states. rev-vdW-DF2's also tested for a magnet, and the other methods have spin only where it found one. Free molecules and solids were relaxed in rev-vdW-DF2 too, in cells and meshes of their own, and each method has one cutoff for them and the slab. Atoms count as bonded within 1.22 times the sum of their covalent radii plus 0.1 Å, and hollows of different stacking aren't told apart. Wavenumbers are with the slab held still, so by the reduced mass the stretch of a bond to one of its atoms is too low, by up to about half where that atom is much the lighter.", "search": "The learned potential PET-MAD relaxed 40 starts, which were made by docking it at random sites. It then tried 16 changes to the lowest. Another learned potential relaxed 96 more starts. DFT relaxed 3 of the proposed structures.", "known_errors": ["Against 9 binding energies of H, O and small molecules on Ru, Rh and Ir, derived from measurements, the mean absolute error was 0.33 eV (29% of the mean size) in rev-vdW-DF2, 0.49 (43%) in r²SCAN+rVV10, 0.33 (29%) in optB88-vdW and 0.29 (25%) in RPBE. In rev-vdW-DF2, all of them were too strong. RPBE's error is mostly that of NH₃ and two alkanes, which it binds too weakly or not at all. In rev-vdW-DF2, 7 differences between them of over 0.2 eV (0.61 on average) were 25% off, and 100% had the right sign. So rev-vdW-DF2 missed our pass mark (0.2 eV and 25%, with differences under 50% off and 85% right in sign). Trends between faces are barely tested. No measured case had a halogen, a precursor or a large ligand, or was on Mo or a compound.", "A random 75 early fragments were searched again, about three times as hard and from another seed. In rev-vdW-DF2 that found a state over 0.1 eV lower (3% of a mean formation energy) in 6 of them, by at most 0.8 eV. The larger ones among them had had about 50 to 65 starts on PET-MAD, where later ones have 112."], "formation_energy_eV": {"reaction": "CH4(g) + H2O(g) → CHOH* + 2 H2(g)", "rev-vdW-DF2": 0.82, "r²SCAN+rVV10": 0.9, "optB88-vdW": 0.7, "RPBE": 1.5, "range": "0.80 eV, 82% of their mean size (0.20 eV without RPBE)", "signs": "agree"}, "in_rev-vdW-DF2": {"bonded": "C to 2 Al; O to 1 Al", "bonds_to_the_slab_Å": {"C1–Al(s)": [2.0, 2.08], "O3–Al(s)": [1.98]}, "own_bonds_Å": {"C1–H2": 1.1, "C1–O3": 1.55, "O3–H4": 0.98}, "bader_charge_e": -1.57, "bader_charges_e": {"C1": -0.94, "H2": 0.03, "O3": -1.2, "H4": 0.54}, "work_function_eV": {"clean": 4.22, "with_it": 3.94}, "largest_move_of_a_slab_atom_Å": 0.3, "poses_and_their_eV_above_it_on_the_structures_mesh": [["C to 2 Al; O to 1 Al", 0.0], ["C to 2 Al; O to 1 Al", 0.04], ["C to 2 Al; O to 2 Al", 0.07]], "structure_Å": "C1 0.00 0.00 1.51; H2 0.29 0.35 2.51; O3 -0.47 -1.47 1.73; H4 -1.33 -1.48 2.21; Al(s) -1.06 1.17 0.15; Al(s) 1.32 -0.16 0.01; Al(s) -0.41 -2.46 0.03"}, "run_times": ["a search for a fragment's poses with the learned potential PET-MAD (88 atoms): 244 s on 16 vCPUs (Intel Xeon).", "relaxations with a learned potential, and not DFT (88 atoms): 14 s on one shared H100.", "rev-vdW-DF2 relaxation of a slab, 4 runs (84 to 88 atoms): 53 to 127 s each on 16 vCPUs (AMD EPYC, Intel Xeon).", "rev-vdW-DF2 single point on a slab, with a search for lower electronic states, 4 runs (84 to 88 atoms): 25 to 870 s each on 16 vCPUs (AMD EPYC, Intel Xeon).", "r²SCAN+rVV10 single point on a slab, with a search for lower electronic states, 2 runs (84 to 88 atoms): 158 to 214 s each on 16 vCPUs (Intel Xeon).", "optB88-vdW single point on a slab, with a search for lower electronic states, 2 runs (84 to 88 atoms): 37 to 67 s each on 16 vCPUs (AMD EPYC, Intel Xeon).", "RPBE single point on a slab, with a search for lower electronic states, 2 runs (84 to 88 atoms): 39 to 58 s each on 16 vCPUs (Intel Xeon).", "rev-vdW-DF2 force constants of an adsorbate by finite differences in the DFT code (88 atoms): 336 s on 16 vCPUs (Intel Xeon)."]}